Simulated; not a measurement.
{"formula": "Sr3Ge2B6O16", "space_group": "P-1", "property": "phonon spectrum", "method": {"name": "harmonic phonons by finite displacements in r²SCAN", "program": "The DFT code for the forces and phonopy 4.13 for the interpolation, with our own scripts for the force constants and sums", "known_error": "In our tests of r²SCAN on insulators without moments, the highest optical frequency at Γ, without any longitudinal shift, was typically 1.3% from the measured one (91 crystals) and the entropy at 298 K 1.2% (62), with nine in ten within about 6 and 4%, but one soft polar mode was 30% too low."}, "notes": ["The force constants are from frozen waves at 8 distinct wavevectors, on a superlattice that is at least 10 Å across.", "The LO–TO splitting is from Born charges and ε∞ found by perturbation theory with r²SCAN.", "The optical frequencies at Γ are without the shift of the longitudinal modes.", "The sums over the modes are given whether or not the crystal survives to each temperature, and leave out anharmonicity and thermal expansion.", "An instability between the calculated wavevectors could be missed, as could a weak one to a uniform strain.", "The Debye temperature is that of a Debye spectrum with the same mean frequency, and can lie far from the usual one, which rests on the sound waves.", "The dispersion's lines are in the reciprocal axes of the conventional cell, and run from Γ up to the wave that doubles the primitive cell. A point with * is interpolated, which is least sure for the lowest branches, and can make a real mode imaginary. At ζ = 0 the longitudinal modes have their shift for that direction.", "Wavevectors q are in the reciprocal axes of the conventional cell.", "The remaining notes are on the crystal's structure and ground state.", "The gap in r²SCAN is typically 20 to 30% too narrow, by our tests."], "structure": {"cell": {"a": 5.005, "b": 7.343, "c": 8.483, "alpha": 76.49, "beta": 77.2, "gamma": 89.74}, "sites": [["Sr", "1a", 0, 0, 0], ["Sr", "2i", 0.0967, 0.593, 0.7575], ["Ge", "2i", 0.2991, 0.1856, 0.553], ["B", "2i", 0.2707, 0.7422, 0.3042], ["B", "2i", 0.46, 0.3117, 0.9606], ["B", "2i", 0.4611, 0.0903, 0.2409], ["O", "2i", 0.0293, 0.3074, 0.6406], ["O", "2i", 0.1869, 0.3216, 0.9883], ["O", "2i", 0.266, 0.1827, 0.3535], ["O", "2i", 0.2935, 0.9639, 0.6885], ["O", "2i", 0.3312, 0.9347, 0.2043], ["O", "2i", 0.3748, 0.6112, 0.1974], ["O", "2i", 0.3871, 0.704, 0.454], ["O", "2i", 0.409, 0.7719, 0.9147]], "relaxed_in": "r²SCAN", "starting_structure": "a measured one from the Crystallography Open Database"}, "values": {"has_imaginary_modes": false, "highest_frequency_cm-1": 1444, "optical_frequencies_at_gamma_cm-1": [83, 86, 100, 110, 114, 117, 130, 138, 148, 150, 155, 158, 164, 168, 191, 199, 213, 228, 242, 249, 257, 267, 268, 279, 298, 304, 310, 326, 329, 340, 359, 384, 398, 413, 417, 430, 477, 486, 525, 532, 553, 564, 594, 599, 617, 629, 664, 671, 680, 730, 754, 754, 757, 768, 779, 789, 824, 831, 856, 857, 868, 874, 882, 890, 894, 916, 950, 978, 997, 1005, 1033, 1070, 1076, 1095, 1252, 1270, 1372, 1372], "highest_longitudinal_frequency_at_gamma_cm-1": 1432, "frequencies_at_zone_boundary_cm-1": {"q = (0, 1/2, 0)": [45, 66, 80, 91, 96, 98, 108, 110, 117, 119, 127, 141, 146, 157, 157, 174, 177, 199, 202, 218, 228, 230, 260, 262, 266, 284, 287, 298, 306, 318, 325, 333, 342, 364, 378, 390, 402, 414, 425, 482, 489, 530, 533, 554, 560, 596, 598, 616, 628, 667, 670, 701, 721, 749, 755, 766, 773, 781, 789, 824, 845, 857, 858, 873, 873, 887, 892, 894, 914, 955, 979, 993, 1030, 1060, 1061, 1090, 1124, 1252, 1282, 1370, 1374], "q = (0, 0, 1/2)": [57, 68, 77, 86, 98, 102, 107, 108, 118, 123, 130, 136, 151, 154, 162, 174, 184, 194, 200, 213, 219, 228, 252, 254, 265, 276, 279, 292, 298, 316, 320, 330, 336, 387, 392, 397, 412, 418, 434, 477, 478, 527, 530, 564, 566, 584, 605, 623, 633, 668, 670, 688, 719, 751, 761, 761, 765, 784, 785, 829, 835, 851, 863, 875, 876, 885, 890, 897, 948, 963, 978, 1011, 1034, 1056, 1079, 1082, 1101, 1251, 1312, 1372, 1374], "q = (1/2, 0, 0)": [72, 87, 92, 104, 106, 109, 113, 118, 130, 132, 144, 147, 151, 168, 168, 172, 184, 204, 208, 228, 247, 249, 257, 260, 260, 273, 283, 292, 295, 312, 315, 331, 334, 345, 384, 397, 414, 434, 449, 472, 486, 514, 528, 560, 562, 584, 598, 613, 628, 650, 660, 679, 718, 738, 751, 758, 769, 784, 798, 824, 832, 859, 862, 880, 880, 891, 894, 916, 925, 984, 1003, 1011, 1026, 1045, 1071, 1072, 1083, 1248, 1263, 1384, 1444], "q = (0, 1/2, 1/2)": [76, 76, 82, 88, 93, 104, 111, 112, 116, 120, 124, 136, 149, 162, 164, 173, 185, 191, 211, 213, 228, 230, 256, 258, 268, 275, 280, 289, 302, 306, 323, 324, 341, 378, 388, 400, 404, 407, 434, 478, 478, 528, 534, 561, 561, 586, 601, 618, 636, 670, 671, 693, 723, 742, 755, 766, 776, 785, 789, 832, 839, 852, 861, 873, 873, 890, 894, 901, 930, 966, 990, 1025, 1028, 1045, 1049, 1085, 1108, 1247, 1289, 1370, 1375], "q = (1/2, 1/2, 1/2)": [79, 93, 100, 106, 109, 116, 117, 121, 123, 133, 141, 146, 157, 159, 170, 186, 199, 203, 207, 215, 238, 242, 257, 259, 260, 278, 283, 290, 291, 314, 320, 327, 336, 353, 381, 397, 400, 433, 457, 479, 484, 515, 518, 556, 565, 582, 599, 616, 631, 652, 661, 689, 716, 740, 748, 754, 777, 782, 784, 826, 830, 857, 864, 874, 880, 891, 911, 916, 919, 993, 1007, 1015, 1030, 1042, 1059, 1073, 1082, 1249, 1265, 1398, 1420], "q = (1/2, 0, 1/2)": [79, 85, 101, 101, 106, 110, 112, 125, 128, 139, 145, 147, 152, 158, 165, 184, 190, 201, 204, 218, 232, 241, 249, 251, 268, 275, 283, 299, 300, 304, 320, 328, 339, 357, 390, 397, 410, 433, 452, 478, 479, 516, 519, 561, 562, 580, 601, 623, 632, 653, 658, 678, 721, 744, 753, 758, 763, 780, 785, 827, 830, 856, 863, 880, 883, 890, 898, 911, 922, 994, 995, 1022, 1034, 1050, 1056, 1075, 1081, 1250, 1266, 1384, 1440], "q = (1/2, 1/2, 0)": [86, 92, 95, 102, 106, 107, 110, 123, 123, 131, 137, 150, 155, 165, 166, 173, 185, 214, 223, 232, 243, 254, 255, 265, 267, 272, 276, 289, 294, 311, 312, 331, 335, 343, 377, 398, 400, 431, 459, 474, 484, 517, 524, 554, 563, 589, 596, 612, 630, 649, 660, 689, 716, 736, 747, 751, 778, 784, 797, 827, 833, 856, 861, 878, 879, 895, 897, 913, 924, 977, 1011, 1011, 1040, 1048, 1056, 1077, 1079, 1248, 1266, 1396, 1423]}, "dispersion_cm-1": {"(ζ, 0, 0)": {"ζ = 0": [0, 0, 0, 83, 86, 100, 110, 114, 121, 130, 138, 149, 155, 157, 164, 168, 168, 191, 206, 213, 228, 245, 251, 258, 267, 269, 279, 299, 304, 324, 326, 340, 341, 362, 384, 398, 413, 417, 430, 477, 491, 526, 532, 553, 564, 594, 599, 617, 629, 664, 671, 681, 730, 754, 754, 757, 769, 782, 789, 824, 832, 856, 857, 874, 882, 890, 894, 914, 950, 973, 995, 997, 1005, 1039, 1071, 1076, 1095, 1252, 1271, 1372, 1432], "ζ = 1/4*": [53, 65, 81, 98, 101, 107, 112, 119, 124, 130, 131, 147, 152, 162, 166, 174, 177, 195, 210, 219, 229, 249, 252, 257, 264, 276, 289, 295, 298, 315, 320, 329, 337, 357, 387, 394, 413, 425, 439, 474, 489, 524, 528, 551, 569, 590, 600, 615, 628, 656, 666, 680, 723, 741, 756, 759, 767, 783, 794, 823, 832, 857, 859, 874, 888, 891, 899, 918, 932, 980, 998, 1006, 1015, 1040, 1071, 1075, 1088, 1250, 1267, 1378, 1438], "ζ = 1/2": [72, 87, 92, 104, 106, 109, 113, 118, 130, 132, 144, 147, 151, 168, 168, 172, 184, 204, 208, 228, 247, 249, 257, 260, 260, 273, 283, 292, 295, 312, 315, 331, 334, 345, 384, 397, 414, 434, 449, 472, 486, 514, 528, 560, 562, 584, 598, 613, 628, 650, 660, 679, 718, 738, 751, 758, 769, 784, 798, 824, 832, 859, 862, 880, 880, 891, 894, 916, 925, 984, 1003, 1011, 1026, 1045, 1071, 1072, 1083, 1248, 1263, 1384, 1444]}, "(0, ζ, 0)": {"ζ = 0": [0, 0, 0, 83, 88, 100, 114, 114, 120, 132, 138, 148, 150, 155, 164, 168, 176, 191, 199, 213, 228, 243, 253, 266, 267, 279, 280, 299, 304, 319, 326, 330, 340, 362, 384, 398, 415, 417, 431, 477, 488, 529, 532, 553, 564, 594, 600, 617, 629, 664, 672, 682, 730, 754, 757, 766, 770, 782, 789, 824, 848, 856, 857, 868, 874, 882, 891, 894, 916, 950, 978, 997, 1025, 1051, 1076, 1095, 1123, 1252, 1285, 1372, 1372], "ζ = 1/4*": [29, 40, 62, 79, 94, 101, 109, 114, 118, 130, 131, 137, 151, 157, 166, 172, 176, 194, 199, 215, 229, 236, 256, 263, 266, 280, 285, 298, 306, 318, 326, 332, 341, 363, 381, 394, 409, 416, 427, 480, 489, 530, 533, 554, 562, 594, 599, 617, 628, 666, 671, 690, 728, 751, 755, 767, 772, 781, 789, 824, 846, 856, 858, 869, 875, 885, 891, 894, 915, 952, 978, 995, 1028, 1052, 1072, 1092, 1123, 1252, 1283, 1370, 1374], "ζ = 1/2": [45, 66, 80, 91, 96, 98, 108, 110, 117, 119, 127, 141, 146, 157, 157, 174, 177, 199, 202, 218, 228, 230, 260, 262, 266, 284, 287, 298, 306, 318, 325, 333, 342, 364, 378, 390, 402, 414, 425, 482, 489, 530, 533, 554, 560, 596, 598, 616, 628, 667, 670, 701, 721, 749, 755, 766, 773, 781, 789, 824, 845, 857, 858, 873, 873, 887, 892, 894, 914, 955, 979, 993, 1030, 1060, 1061, 1090, 1124, 1252, 1282, 1370, 1374]}, "(0, 0, ζ)": {"ζ = 0": [0, 0, 0, 83, 93, 100, 110, 114, 117, 134, 138, 148, 155, 157, 164, 168, 168, 191, 199, 213, 228, 245, 250, 259, 267, 274, 279, 304, 305, 312, 326, 340, 342, 359, 384, 398, 414, 417, 432, 477, 486, 525, 532, 553, 564, 594, 607, 623, 629, 664, 672, 682, 730, 754, 754, 757, 768, 781, 789, 824, 833, 856, 862, 874, 880, 882, 892, 894, 950, 966, 983, 997, 1032, 1065, 1076, 1089, 1095, 1252, 1312, 1372, 1374], "ζ = 1/4*": [31, 44, 67, 81, 101, 102, 104, 110, 120, 124, 137, 142, 150, 151, 156, 178, 187, 188, 199, 216, 222, 233, 250, 257, 264, 274, 285, 297, 304, 315, 318, 329, 344, 374, 390, 398, 412, 418, 433, 477, 482, 526, 532, 557, 566, 589, 607, 623, 631, 666, 671, 684, 725, 750, 758, 760, 767, 781, 789, 826, 834, 855, 861, 875, 878, 884, 891, 896, 948, 967, 978, 1004, 1034, 1061, 1077, 1085, 1099, 1251, 1312, 1372, 1374], "ζ = 1/2": [57, 68, 77, 86, 98, 102, 107, 108, 118, 123, 130, 136, 151, 154, 162, 174, 184, 194, 200, 213, 219, 228, 252, 254, 265, 276, 279, 292, 298, 316, 320, 330, 336, 387, 392, 397, 412, 418, 434, 477, 478, 527, 530, 564, 566, 584, 605, 623, 633, 668, 670, 688, 719, 751, 761, 761, 765, 784, 785, 829, 835, 851, 863, 875, 876, 885, 890, 897, 948, 963, 978, 1011, 1034, 1056, 1079, 1082, 1101, 1251, 1312, 1372, 1374]}}, "density_of_states": {"bin_width_cm-1": 100, "percent_of_modes": [5, 17, 13, 9, 6, 6, 7, 9, 10, 5, 7, 0, 2, 2, 1]}, "mean_frequency_cm-1": 545, "mean_frequency_by_element_cm-1": {"Sr": 130, "Ge": 310, "B": 856, "O": 535}, "debye_temperature_of_the_mean_frequency_K": 1045, "widest_gap_cm-1": 121, "branch_groups": [{"branches": 39, "range_cm-1": [0, 459], "kinetic_energy_percent": {"O": 58, "Sr": 23, "Ge": 13}}, {"branches": 2, "range_cm-1": [472, 494], "kinetic_energy_percent": {"O": 82, "B": 12}}, {"branches": 2, "range_cm-1": [514, 534], "kinetic_energy_percent": {"O": 88, "B": 10}}, {"branches": 2, "range_cm-1": [550, 570], "kinetic_energy_percent": {"O": 84, "B": 10}}, {"branches": 4, "range_cm-1": [579, 637], "kinetic_energy_percent": {"O": 81, "B": 17}}, {"branches": 3, "range_cm-1": [649, 701], "kinetic_energy_percent": {"O": 78, "B": 20}}, {"branches": 7, "range_cm-1": [716, 798], "kinetic_energy_percent": {"O": 65, "B": 29}}, {"branches": 18, "range_cm-1": [817, 1126], "kinetic_energy_percent": {"O": 50, "B": 48}}, {"branches": 1, "range_cm-1": [1247, 1252], "kinetic_energy_percent": {"B": 69, "O": 31}}, {"branches": 1, "range_cm-1": [1263, 1316], "kinetic_energy_percent": {"B": 69, "O": 30}}, {"branches": 2, "range_cm-1": [1369, 1444], "kinetic_energy_percent": {"B": 72, "O": 28}}], "zero_point_energy_meV_per_atom": 101.3, "vibrational_free_energy_meV_per_atom": {"50 K": 101, "100 K": 100, "200 K": 93, "298 K": 81, "600 K": 14, "1000 K": -125}, "vibrational_entropy_J_per_K_mol_atoms": {"50 K": 1.0, "100 K": 3.7, "200 K": 9.5, "298 K": 14.7, "600 K": 27.4, "1000 K": 38.8}, "isochoric_heat_capacity_J_per_K_mol_atoms": {"50 K": 2.3, "100 K": 5.9, "200 K": 11.2, "298 K": 15.0, "600 K": 20.9, "1000 K": 23.3}, "isochoric_specific_heat_at_298_K_J_per_g_K": 0.555, "mean_on_site_force_constant_N_per_m": {"Sr": 107, "Ge": 627, "B": 534, "O": 357}, "rms_displacement_along_one_axis_at_298_K_Å": {"Sr": 0.085, "Ge": 0.066, "B": 0.073, "O": 0.087}, "rms_displacement_along_one_axis_at_0_K_Å": {"Sr": 0.041, "Ge": 0.035, "B": 0.051, "O": 0.056}, "rms_displacement_by_axis_at_298_K_Å": {"Sr": {"a": 0.089, "b": 0.082, "c": 0.083}, "Ge": {"a": 0.062, "b": 0.074, "c": 0.061}, "B": {"a": 0.073, "b": 0.075, "c": 0.071}, "O": {"a": 0.084, "b": 0.091, "c": 0.086}}}, "ground_state": {"method": "r²SCAN", "program": "dft", "energy_above_hull_meV_per_atom": 0, "magnetic_order": "none"}, "notes_on_the_results": {"notes": ["The zone's boundary is listed only where a wave doubles the cell. The softest mode there has 35% of its kinetic energy on O, 35% on Sr and 21% on Ge. Sr moves furthest."]}, "run_times": {"this_property": ["r²SCAN single point, 379 runs: from 10 s (27 atoms, 48 k-points) to 49 s (54 atoms, 24 k-points) on 16 vCPUs (AMD EPYC), summing to 2.9 h.", "r²SCAN DFPT permittivity and Born charges with their ground state (27 atoms, 36 k-points, further k-points of its own for the field's response): 20 s on 16 vCPUs (AMD EPYC).", "phonopy, phonon spectrum and thermal properties from given force constants (27 atoms): 52 s on 4 vCPUs (Intel Xeon).", "phonopy, phonon density of states from given force constants (27 atoms): 21 s on 4 vCPUs (Intel Xeon).", "phonopy, phonon dispersion from given force constants (27 atoms): 3 s on 4 vCPUs (Intel Xeon).", "Together these used 47 vCPU-hours."]}}